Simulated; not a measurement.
{"formula": "WRh2Cu", "space_group": "Pmmn", "property": "Bader charges", "method": {"name": "r²SCAN, with Bader's analysis of the density", "program": "our DFT code", "known_error": "In our tests on over 100 crystals, our DFT code's and VASP's mean charges of an element differed by 0.01 e in the median, and by about 0.3 e at most, in perchlorates, where our DFT code's match a calculation with all the electrons."}, "notes": ["A Bader charge is not an oxidation state: in a salt it's usually smaller, and in an alloy it also counts how the atoms share the space.", "Our own script averages the atoms' charges, and gives any maximum of the density on a bond between two like atoms of a non-metal or metalloid to those atoms.", "Electrons between the atoms, as in an electride, count as an atom's unless the density has a maximum there.", "The values leave out spin–orbit coupling."], "structure": {"origin_choice": 2, "cell": {"a": 4.337, "b": 5.457, "c": 4.601}, "sites": [["W", "2a", 0.25, 0.25, 0.1652], ["Rh", "4e", 0.25, 0.0023, 0.6833], ["Cu", "2b", 0.25, 0.75, 0.177]], "relaxed_in": "r²SCAN", "starting_structure": "a calculated one from the Alexandria database"}, "values": {"mean_charges_e": {"W": 1.05, "Rh": -0.53, "Cu": 0.01}, "mean_basin_volumes_Å3": {"W": 13.5, "Rh": 15.1, "Cu": 10.7}}, "ground_state": {"method": "r²SCAN", "program": "our DFT code", "energy_above_hull_meV_per_atom": 40, "magnetic_order": "none"}, "run_times": {"this_property": ["Our DFT code, r²SCAN single point with Bader charges (8 atoms, 864 k-points): 59 s on 4 vCPUs (Intel Xeon)."]}}